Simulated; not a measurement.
{"series": "Crystals in P-62m with 1+2 P, 3 Zr and 3 X in the primitive cell: Hall coefficients", "what_changes": "the element X, and at times its site or the structure's type", "about": "These values are gathered from the members' own records, and the series may have further members that aren't given here. A pair of members is compared in the methods that have both. The methods disagree on it if two put it in opposite orders, each by more than any stated margin, and it's otherwise too close to tell if one is within that margin. Signs are counted likewise. A percentage is null where the mean size is within the margin. Agreement between methods doesn't show that they're right.", "quantities": [{"quantity": "the mean weak-field Hall coefficient at 295 K, for equal mean free paths, in 1e-10 m³/C", "methods_and_checks": ["Plane-wave PAW DFT, on perfect crystals at zero pressure, some of which may really be disordered, or stable only at another pressure or temperature. The main method is r²SCAN. Every method takes the main one's 0 K lattice. The transport is semiclassical, and the scattering isn't calculated: all states are assumed to have equal paths. The mean is a third of the Hall tensor's trace, and is negative for electrons. Our Hall coefficients missed their lab check, which was fixed beforehand for equal paths. In 15 nonmagnetic compounds at room temperature, two of them silicides and none an aluminide, the main method's differed from the measured ones by a median 59%, with one sign wrong, and 5 of 14 elements' signs were wrong too. For equal times the compounds' differed by 57%, with no sign wrong. With the phonons' own scattering they differed by 39%, with no sign wrong, in the 14 that gave a value. Most of the measurements are of films or were read off figures, and three doubtful ones were left out. Other studies of three of our worst misses, which we looked for only afterwards, differ from those used by up to tenfold and lie nearer to ours, so these figures may overstate our errors up to twofold."], "members": [{"member": "ZrMoP (P-62m)", "note": "In HSE06 the program warned of a possible lower state, with a gap or unpaired spins, though true metals can get that warning too. None was searched for. The mean Hall coefficient's sign depends on the scattering: r²SCAN's for equal paths is the opposite of that for equal times, and so may be wrong. In r²SCAN its bands' parts of the mean Hall coefficient for equal paths nearly cancel, so unequal scattering could change even its sign. In r²SCAN its ρλ differs 2.2-fold between directions, so a polycrystal's Hall coefficient can lie far from this mean.", "r²SCAN": 1.84, "PBEsol": 3.88, "LAK": 0.896, "HSE06": 0.41, "r²SCAN with spin–orbit coupling": 1.8}, {"member": "ZrRuP (P-62m)", "note": "In HSE06 the program warned of a possible lower state, with a gap or unpaired spins, though true metals can get that warning too. None was searched for. For a field along at least one axis, the Hall coefficient's sign depends on the scattering. In r²SCAN its ρλ differs 4.3-fold between directions, so a polycrystal's Hall coefficient can lie far from this mean.", "r²SCAN": 6.76, "PBEsol": 7.68, "LAK": 5.77, "HSE06": 4.98, "r²SCAN with spin–orbit coupling": 6.56}], "agreement": {"margin": 0.05, "all methods": {"on_each_member's_sign": {"agree": 2, "disagree": 0}, "on_each_pair's_order": {"agree": 1, "disagree": 0}}, "PBEsol against r²SCAN": {"on_each_member's_sign": {"agree": 2, "disagree": 0}, "on_each_pair's_order": {"agree": 1, "disagree": 0}, "mean_difference": 1.48, "mean_absolute_difference_as_percent_of_the_mean_size": 34.4, "mean_absolute_difference_in_changes_between_members_as_percent_of_their_mean_size": 22.8}, "LAK against r²SCAN": {"on_each_member's_sign": {"agree": 2, "disagree": 0}, "on_each_pair's_order": {"agree": 1, "disagree": 0}, "mean_difference": -0.967, "mean_absolute_difference_as_percent_of_the_mean_size": 22.5, "mean_absolute_difference_in_changes_between_members_as_percent_of_their_mean_size": 0.9}, "HSE06 against r²SCAN": {"on_each_member's_sign": {"agree": 2, "disagree": 0}, "on_each_pair's_order": {"agree": 1, "disagree": 0}, "mean_difference": -1.6, "mean_absolute_difference_as_percent_of_the_mean_size": 37.3, "mean_absolute_difference_in_changes_between_members_as_percent_of_their_mean_size": 7.1}, "r²SCAN with spin–orbit coupling against r²SCAN": {"on_each_member's_sign": {"agree": 2, "disagree": 0}, "on_each_pair's_order": {"agree": 1, "disagree": 0}, "mean_difference": -0.12, "mean_absolute_difference_as_percent_of_the_mean_size": 2.8, "mean_absolute_difference_in_changes_between_members_as_percent_of_their_mean_size": 3.3}}}, {"quantity": "the mean weak-field Hall coefficient at 295 K, for equal relaxation times, in 1e-10 m³/C", "methods_and_checks": ["Plane-wave PAW DFT, on perfect crystals at zero pressure, some of which may really be disordered, or stable only at another pressure or temperature. The main method is r²SCAN. Every method takes the main one's 0 K lattice. The transport is semiclassical, and the scattering isn't calculated: all states are assumed to have equal times. The mean is a third of the Hall tensor's trace, and is negative for electrons. Our Hall coefficients missed their lab check, which was fixed beforehand for equal paths. In 15 nonmagnetic compounds at room temperature, two of them silicides and none an aluminide, the main method's differed from the measured ones by a median 59%, with one sign wrong, and 5 of 14 elements' signs were wrong too. For equal times the compounds' differed by 57%, with no sign wrong. With the phonons' own scattering they differed by 39%, with no sign wrong, in the 14 that gave a value. Most of the measurements are of films or were read off figures, and three doubtful ones were left out. Other studies of three of our worst misses, which we looked for only afterwards, differ from those used by up to tenfold and lie nearer to ours, so these figures may overstate our errors up to twofold."], "members": [{"member": "ZrMoP (P-62m)", "note": "In HSE06 the program warned of a possible lower state, with a gap or unpaired spins, though true metals can get that warning too. None was searched for. The mean Hall coefficient's sign depends on the scattering: r²SCAN's for equal paths is the opposite of that for equal times, and so may be wrong. In r²SCAN its bands' parts of the mean Hall coefficient for equal paths nearly cancel, so unequal scattering could change even its sign. In r²SCAN its ρλ differs 2.2-fold between directions, so a polycrystal's Hall coefficient can lie far from this mean.", "r²SCAN": -1.41, "PBEsol": 1.24, "LAK": -2.44, "HSE06": -1.94, "r²SCAN with spin–orbit coupling": -1.56}, {"member": "ZrRuP (P-62m)", "note": "In HSE06 the program warned of a possible lower state, with a gap or unpaired spins, though true metals can get that warning too. None was searched for. For a field along at least one axis, the Hall coefficient's sign depends on the scattering. In r²SCAN its ρλ differs 4.3-fold between directions, so a polycrystal's Hall coefficient can lie far from this mean.", "r²SCAN": 5.97, "PBEsol": 6.59, "LAK": 5.51, "HSE06": 6.15, "r²SCAN with spin–orbit coupling": 5.53}], "agreement": {"margin": 0.05, "all methods": {"on_each_member's_sign": {"agree": 1, "disagree": 1}, "on_each_pair's_order": {"agree": 1, "disagree": 0}}, "PBEsol against r²SCAN": {"on_each_member's_sign": {"agree": 1, "disagree": 1}, "on_each_pair's_order": {"agree": 1, "disagree": 0}, "mean_difference": 1.64, "mean_absolute_difference_as_percent_of_the_mean_size": 44.3, "mean_absolute_difference_in_changes_between_members_as_percent_of_their_mean_size": 27.5}, "LAK against r²SCAN": {"on_each_member's_sign": {"agree": 2, "disagree": 0}, "on_each_pair's_order": {"agree": 1, "disagree": 0}, "mean_difference": -0.745, "mean_absolute_difference_as_percent_of_the_mean_size": 20.2, "mean_absolute_difference_in_changes_between_members_as_percent_of_their_mean_size": 7.7}, "HSE06 against r²SCAN": {"on_each_member's_sign": {"agree": 2, "disagree": 0}, "on_each_pair's_order": {"agree": 1, "disagree": 0}, "mean_difference": -0.175, "mean_absolute_difference_as_percent_of_the_mean_size": 9.6, "mean_absolute_difference_in_changes_between_members_as_percent_of_their_mean_size": 9.6}, "r²SCAN with spin–orbit coupling against r²SCAN": {"on_each_member's_sign": {"agree": 2, "disagree": 0}, "on_each_pair's_order": {"agree": 1, "disagree": 0}, "mean_difference": -0.295, "mean_absolute_difference_as_percent_of_the_mean_size": 8.0, "mean_absolute_difference_in_changes_between_members_as_percent_of_their_mean_size": 3.9}}}, {"quantity": "the transverse magnetoresistance at 295 K, in 10 T and for a path of 10 nm, in %", "methods_and_checks": ["Plane-wave PAW DFT, on perfect crystals at zero pressure, some of which may really be disordered, or stable only at another pressure or temperature. The main method is r²SCAN. Every method takes the main one's 0 K lattice. The transport is semiclassical, and the scattering isn't calculated: all states are assumed to have equal paths. It's a mean over three axes at right angles, and has no lab check."], "members": [{"member": "ZrMoP (P-62m)", "note": "In HSE06 the program warned of a possible lower state, with a gap or unpaired spins, though true metals can get that warning too. None was searched for.", "r²SCAN": 3.4, "PBEsol": 3.5, "LAK": 3.1, "HSE06": 2.8, "r²SCAN with spin–orbit coupling": 3.2}, {"member": "ZrRuP (P-62m)", "note": "In HSE06 the program warned of a possible lower state, with a gap or unpaired spins, though true metals can get that warning too. None was searched for.", "r²SCAN": 2.6, "PBEsol": 2.7, "LAK": 2.4, "HSE06": 1.6, "r²SCAN with spin–orbit coupling": 2.5}], "agreement": {"margin": 0.01, "all methods": {"on_each_member's_sign": {"agree": 2, "disagree": 0}, "on_each_pair's_order": {"agree": 1, "disagree": 0}}, "PBEsol against r²SCAN": {"on_each_member's_sign": {"agree": 2, "disagree": 0}, "on_each_pair's_order": {"agree": 1, "disagree": 0}, "mean_difference": 0.1, "mean_absolute_difference_as_percent_of_the_mean_size": 3.3, "mean_absolute_difference_in_changes_between_members_as_percent_of_their_mean_size": 0.0}, "LAK against r²SCAN": {"on_each_member's_sign": {"agree": 2, "disagree": 0}, "on_each_pair's_order": {"agree": 1, "disagree": 0}, "mean_difference": -0.25, "mean_absolute_difference_as_percent_of_the_mean_size": 8.3, "mean_absolute_difference_in_changes_between_members_as_percent_of_their_mean_size": 12.5}, "HSE06 against r²SCAN": {"on_each_member's_sign": {"agree": 2, "disagree": 0}, "on_each_pair's_order": {"agree": 1, "disagree": 0}, "mean_difference": -0.8, "mean_absolute_difference_as_percent_of_the_mean_size": 26.7, "mean_absolute_difference_in_changes_between_members_as_percent_of_their_mean_size": 50.0}, "r²SCAN with spin–orbit coupling against r²SCAN": {"on_each_member's_sign": {"agree": 2, "disagree": 0}, "on_each_pair's_order": {"agree": 1, "disagree": 0}, "mean_difference": -0.15, "mean_absolute_difference_as_percent_of_the_mean_size": 5.0, "mean_absolute_difference_in_changes_between_members_as_percent_of_their_mean_size": 12.5}}}]}